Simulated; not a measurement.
{"formula": "Co2(OH)3Br", "space_group": "C2/m", "property": "lattice thermal conductivity", "of": {"temperature_K": 300}, "method": {"name": "the phonons' Boltzmann equation with three-phonon, four-phonon and isotope scattering but none by spins, and wave-like tunnelling between branches, on forces from r²SCAN+U", "program": "The DFT code, and phono3py 4.13, with our own scripts for the force constants, the four-phonon rates and the isotopes' scattering", "known_error": "In our test of r²SCAN near 300 K on 44 crystals that are bonded in three dimensions, it lay typically 13% above single crystals' measured values and 50% above polycrystals', and one in ten was off by a factor of 2. None of those was a metal or a magnet, or held hydrogen. Our first tests had four-phonon rates from the quartic constants alone. With this record's method, on r²SCAN's or r²SCAN+rVV10's forces from the DFT code, 68 crystals' conductivities near 300 K lay a median of 12% above their measured values, and missed them by a factor of 1.3 on average. Most of those have no molecular ion."}, "notes": ["The crystal is taken as perfectly ordered, and any mixing of its elements on one kind of site, as in a solid solution, would usually lower the conductivity, and greatly if their masses differ widely.", "The conductivity is a mean over directions, for the perfect lattice as it is at 0 K, whether or not that survives to this temperature.", "The force constants were fitted to the forces in 78 randomly displaced supercells, with Born charges found by perturbation theory with PBEsol+U, on the crystal as relaxed in that, with a U of 3.32 eV on Co.", "The forces are those of the ferrimagnetic state that was calculated, at 0 K. Heat that the spins carry is left out, and so is their scattering of phonons. That scattering would lower the lattice's part, above all where the spins are disordered. In our test at 300 K, MnF₂, MnO and MnTe, and NiO and Fe₂O₃ with a U, came out at 0.7 to 1.4 times their measured conductivities, but Cr₂O₃ at 3.4 times.", "The strongest bonds set the cubic forces' share, which says little of a loosely held atom.", "The carriers' medians are weighted by the heat that each mode carries, and that of the free path needn't be the product of the other two. These medians follow whichever modes still carry the heat, so more scattering can raise them.", "Branches are counted from the lowest at each wavevector.", "The phonons' mesh has 490 wavevectors, and a listed mode's share of the heat is that of all its equivalent wavevectors together. The modes nearest Γ also stand for the longer waves that the mesh misses, so their shares, and those of the lowest frequencies, depend on the mesh.", "Tunnelling between branches is in the conductivity, and is left out of the shares of the heat and of the medians.", "Hydrogen's zero-point motion is large, and its effect on the force constants is left out. In our test, r²SCAN gave LiH 1.5 times its measured conductivity, and NaH 3 times a pressed pellet's.", "An element's sites are numbered in the order in which the structure lists them.", "The heat capacity and the diffusivity too are the vibrations' alone.", "Wavevectors q are in the reciprocal axes of the conventional cell.", "The remaining notes are on the crystal's structure and ground state.", "In our tests on oxides, the gap in r²SCAN with a U missed measured ones by 0.5 eV on average, and was about as often too wide as too narrow.", "r²SCAN+U can choose the wrong magnetic order, or give one to a crystal that really has none.", "With a U, an order of the d orbitals can distort a crystal far more than it really does."], "caution": "Some of these results are doubtful; see the notes after them.", "values": {"conductivity_W_per_m_K": 4.6, "conductivity_by_axis_W_per_m_K": {"a": 5.6, "b": 3.9, "c": 5.0}, "principal_conductivities_W_per_m_K": [3.9, 4.0, 5.8], "isotopically_pure_conductivity_W_per_m_K": 4.6, "conductivity_in_100_nm_grains_W_per_m_K": 3.4, "conductivity_by_axis_within_one_100_nm_grain_W_per_m_K": {"a": 4.3, "b": 2.8, "c": 3.9}, "frequency_below_which_heat_is_carried_in_100_nm_grains_cm-1": {"50%": 67, "90%": 141}, "percent_of_heat_by_the_lowest_three_branches_in_100_nm_grains": 71, "lattice_thermal_diffusivity_mm2_per_s": 1.9, "isochoric_heat_capacity_MJ_per_m3_K": 2.37, "heat_carriers": {"median_free_path_nm": 25, "median_speed_km_per_s": 2.5, "median_lifetime_ps": 9.1, "percent_of_heat_capacity_that_carries_half_the_heat": 1.4}, "frequency_below_which_heat_is_carried_cm-1": {"50%": 59, "90%": 117}, "percent_of_heat_by_frequency_cm-1": {"0 to 20": 4, "20 to 40": 23, "40 to 60": 23, "60 to 80": 23, "80 to 100": 11, "100 to 120": 6, "120 to 140": 2, "140 to 160": 1, "160 to 180": 1, "180 to 200": 1, "over 200": 5}, "percent_of_heat_by_branch": {"1": 26, "2": 29, "3": 23, "4": 2, "5": 3, "6": 3, "7 to 54": 14}, "modes_that_carry_the_most_heat": [{"branch": 3, "at": "q = (0, 1/7, 0)", "equivalent_wavevectors": 2, "frequency_cm-1": 32, "speed_km_per_s": 4.5, "lifetime_ps": 39, "percent_of_heat": 2.6}, {"branch": 1, "at": "q = (1/5, 0, 0)", "equivalent_wavevectors": 2, "frequency_cm-1": 17, "speed_km_per_s": 2.8, "lifetime_ps": 84, "percent_of_heat": 2.3}, {"branch": 3, "at": "q = (1/5, 1/7, 0)", "equivalent_wavevectors": 4, "frequency_cm-1": 51, "speed_km_per_s": 4.9, "lifetime_ps": 14, "percent_of_heat": 1.9}, {"branch": 3, "at": "q = (1/5, 0, −1/7)", "equivalent_wavevectors": 2, "frequency_cm-1": 41, "speed_km_per_s": 4.9, "lifetime_ps": 20, "percent_of_heat": 1.8}, {"branch": 2, "at": "q = (1/5, 0, 0)", "equivalent_wavevectors": 2, "frequency_cm-1": 22, "speed_km_per_s": 3.1, "lifetime_ps": 51, "percent_of_heat": 1.6}, {"branch": 3, "at": "q = (0, 0, 1/7)", "equivalent_wavevectors": 2, "frequency_cm-1": 44, "speed_km_per_s": 5.0, "lifetime_ps": 15, "percent_of_heat": 1.4}, {"branch": 2, "at": "q = (0, 1/7, 0)", "equivalent_wavevectors": 2, "frequency_cm-1": 22, "speed_km_per_s": 3.2, "lifetime_ps": 44, "percent_of_heat": 1.4}, {"branch": 3, "at": "q = (0, 1/7, 1/7)", "equivalent_wavevectors": 4, "frequency_cm-1": 50, "speed_km_per_s": 4.3, "lifetime_ps": 12, "percent_of_heat": 1.4}], "heat_capacity_weighted_anharmonic_linewidth_percent_of_frequency": 2.5, "cubic_forces_at_classical_thermal_displacements_percent_of_harmonic": 19, "four_phonon_percent_of_heat_carrying_phonons_scattering": 10, "tunnelling_percent_of_conductivity": 6}, "structure": {"cell": {"a": 10.522, "b": 7.024, "c": 6.313, "beta": 117.56}, "sites": [["Co", "2a", 0, 0, 0], ["Co", "2c", 0, 0, 0.5], ["Co", "4e", 0.25, 0.25, 0], ["O", "4i", 0.2303, 0, 0.1526], ["O", "8j", 0.037, 0.1907, 0.7726], ["H", "4i", 0.2727, 0, 0.3249], ["H", "8j", 0.0279, 0.2978, 0.2709], ["Br", "4i", 0.2898, 0, 0.7078]], "relaxed_in": "r²SCAN+U (U = 2.3 eV on Co)", "starting_structure": "a calculated one from the Materials Cloud three-dimensional crystals database, as copied in the data set Massive Atomic Diversity"}, "ground_state": {"method": "r²SCAN+U", "program": "dft", "energy_above_hull_meV_per_atom": 0, "magnetic_order": "ferrimagnetic", "kind_of_order_is_decided_in_this_method": false}, "notes_on_the_results": {"notes": ["Those differ slightly, which adds to the error of any difference between the runs, and can by itself fail a check.", "The isotopes' scattering is by Tamura's formula, with each atom's density of modes from our own sum over 18,518 wavevectors, in place of phono3py's widths.", "The four-phonon rates are our own sum of the golden rule. Beside the quartic constants, their amplitude has the cubic ones in second order, which cancel much of the quartic term where stiff bonds swing.", "Resonances, which the three-phonon rates already count, are subtracted from the four-phonon ones, and a rate that then falls below zero is set to zero.", "The direction of the lowest principal value lies along b.", "The conductivity would be 12% higher without four-phonon scattering, and unchanged in the relaxation-time approximation.", "Our own correction for the longest sound waves, which phono3py's mesh samples poorly, gives 11% of the conductivity.", "The grains' walls are taken to scatter every phonon. The conductivity in grains includes 0.28 W/(m K) of tunnelling, which was calculated again with the walls' scattering added to the modes' widths. The values by axis within one grain include tunnelling.", "Tunnelling isn't calculated again for the mean values without four-phonon scattering and with one isotope of each element, but is held at 0.28 W/(m K).", "By the fitted force constants, the lowest optical mode at Γ is 83 cm⁻¹, with 57% of its kinetic energy on Co (29% on Co1 and 19% on Co2), 30% on Br and 12% on O; and the lowest mode of the waves that double the cell, at q = (0, 0, 1/2), is 43 cm⁻¹, moving the atoms mostly along b, with 49% of its kinetic energy on Co (35% on Co3 and 15% on Co1), 30% on Br and 19% on O. A mode can be low because its atoms are heavy, so these shares needn't show which atom is held most loosely.", "A separate calculation of its harmonic spectrum, by frozen waves, found no imaginary mode at its own wavevectors.", "The remaining notes are on the crystal's structure and ground state.", "The crystal's structure is within 0.1 Å of space group R-3m.", "The crystal's relaxation began in space group R-3m with 18 atoms in the primitive cell, and didn't keep that symmetry.", "The magnetic order is undecided, since the lowest states are too close to rank with confidence.", "The gap depends on the order: in r²SCAN+U and on the same k-points, another state, with opposed spins and no net moment, has a gap that is 0.24 eV wider."]}, "run_times": {"this_property": ["Drawing of randomly displaced supercells: 2 s on 4 vCPUs (AMD EPYC).", "r²SCAN+U single point, 77 runs (spin-polarised): from 17 s (54 atoms, 4 k-points) to 4.4 min (90 atoms, 4 k-points) on 16 vCPUs (AMD EPYC), summing to 97 min.", "r²SCAN+U single point, 3 runs (72 atoms, 2 k-points, spin-polarised): 68 s to 3.1 min each on 4 vCPUs (AMD EPYC), summing to 5.6 min.", "r²SCAN+U single point (72 atoms, 2×2×2 k-mesh, spin-polarised): 25 min on 16 vCPUs (AMD EPYC).", "r²SCAN+U single point (72 atoms, 2 k-points, spin-polarised): 6.6 min on 4 vCPUs (AMD EPYC).", "PBEsol+U single point, 4 runs (18 atoms, spin-polarised): from 7 s (24 k-points, light settings) to 14 s (48 k-points) on 4 vCPUs (AMD EPYC), summing to 39 s.", "PBEsol+U single point (18 atoms, 189 k-points, spin-polarised): 17 s on 16 vCPUs (AMD EPYC).", "PBEsol+U search for the lowest filling of the orbitals, 2 runs (18 atoms, spin-polarised, light settings): 8 s (16 k-points) and 23 s (12 k-points) on 4 vCPUs (AMD EPYC).", "PBEsol+U relaxation (18 atoms, 48 k-points, spin-polarised, 6 steps): 14 s on 16 vCPUs (AMD EPYC).", "PBEsol+U single point with band energies, 2 runs (18 atoms, 189 k-points, spin-polarised): 15 s (bands at 21 k-points) and 17 s (bands at 98 k-points) on 16 vCPUs (AMD EPYC).", "PBEsol+U DFPT permittivity and Born charges with their ground state (18 atoms, 80 k-points, further k-points of its own for the field's response, spin-polarised): 1.7 min on 16 vCPUs (AMD EPYC).", "phono3py and our own script, phonon Boltzmann transport with three-phonon scattering and randomly sampled four-phonon processes, after a fit of force constants to given forces (18 atoms, 490 three-phonon q-points): 24 min on 16 vCPUs (AMD EPYC).", "Together these used 41 vCPU-hours."]}}